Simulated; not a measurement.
{"material": "K₀.₅Ag₀.₅NbO₃/KTaO₃ on K₀.₅Ag₀.₅NbO₃(001)", "family": "junctions of perovskite oxides", "design": {"substrate": "K0.5Ag0.5NbO3", "face": "001", "first": "K0.5Ag0.5NbO3", "second": "KTaO3"}, "junction": "K₀.₅Ag₀.₅NbO₃/KTaO₃ on K₀.₅Ag₀.₅NbO₃(001)", "structure": "perovskite", "substrate": "K₀.₅Ag₀.₅NbO₃", "face": "(001)", "method": {"program": "dft", "version": "0.2.0 for most permittivities and relaxations of superlattices", "settings": "PAW at 520 eV. Each layer is relaxed in r²SCAN as a strained bulk crystal. Its band edges are those of a dielectric-dependent hybrid, which is PBE0 with its share of exact exchange set once to the inverse of the layer's electronic permittivity in r²SCAN. r²SCAN adds the shifts from a finer k-mesh and from spin–orbit coupling. The potentials at the atoms of an r²SCAN superlattice line up the two layers, whose middles are held while the interfaces relax, and the barriers are the mean of its two interfaces'."}, "check_against_measurements": {"summary": "The barrier for holes was compared with five measured junctions (Schafranek et al., 2011; Treske et al., 2015; Baniecki et al., 2017; Kim et al., 2019; Hoffmann et al., 2026), which are too few for a verdict. Two of the five are photoemission values that their authors think 0.3 and 0.4 eV too small, and two more junctions were left out since laboratories disagree. Its mean error was 0.58 eV in a value, more than the measured values' mean size of 0.34 eV, and 0.43 eV in a change between two junctions, which beats predicting no change (0.73 eV) only through one of the five. Two barriers calculated as 1.1 eV were measured as 0.16 and 0.30 eV, and one calculated as −0.54 eV as 0.15 eV. HSE06, which hadn't been chosen beforehand, did better on the same five, with 0.37 eV in a value and 0.16 eV in a change. The barrier for electrons did worse than predicting no change, with a mean error of 1.2 eV on six junctions, whose values were derived from valence offsets and gaps, or from tunnelling fits that their authors call underestimates (Kim et al., 2017 and 2019; Cho et al., 2021). Alloys and the gaps are unchecked.", "properties": {"barrier for holes": {"bar": "missed, with too few cases, an error in a change of 0.43 eV, against a bar of 0.35 and 0.73 for predicting no change, and an error in a value of 0.58 eV, against a bar of 0.17", "least_change_taken_as_resolved": "0.75 eV"}}, "failed": {"barrier for electrons": "an error in a change of 0.83 eV, against a bar of 0.13 and 0.27 for predicting no change"}}, "warnings": "An alloy is one small ordered cell, the interfaces are undoped, and the atoms don't vibrate. Whether a layer could be grown, or would relax its strain, separate or take another structure, is untested. Each bulk layer keeps a centre of inversion, so a ferroelectric is calculated unpolarised. The superlattice's free planes can polarise. In five junctions with a titanate, barring their moves in the plane changed the r²SCAN line-up by up to 0.05 eV. Relaxed in the DFT code's r²SCAN, eleven alloys' lattice constants lay from 0.1% below to 0.8% above the interpolated ones, so an alloy's strains can be out by that much. Two B cations in equal amounts are in rock-salt order, whose gap may be far from a random alloy's. The layers share an AO plane at one interface and a BO₂ plane at the other, and the barriers are the mean of the two. Those planes leave no charge even where the cations' valences differ, so any electron gas is left out.", "definitions": "The barrier for electrons is the second layer's conduction edge less the first's, and that for holes is the first's valence edge less the second's. Of the four methods, the last is the result, and the only one that the check against measurements speaks of. The substrate only sets the lattice in the plane. Strain is positive under tension, against a lattice that in an alloy is interpolated linearly between calculated ones.", "barriers_from_the_first_layer_into_the_second_eV": {"r²SCAN": {"electrons": 0.566, "holes": 0.217}, "HSE06": {"electrons": 0.633, "holes": 0.212}, "dielectric-dependent hybrid": {"electrons": 0.729, "holes": 0.456}, "that hybrid with spin–orbit coupling": {"electrons": 0.595, "holes": 0.471}}, "calculated_alignment": "straddling (type I)", "layers": [{"material": "K₀.₅Ag₀.₅NbO₃", "is_an_ordered_model_of_an_alloy": true, "strains_along_the_cell_vectors_in_the_plane_percent": [0.0, 0.0], "principal_strains_in_the_plane_percent": [0.0, 0.0], "strain_along_the_growth_percent": 0.51, "mean_bonds_A": {"Nb–O": 1.986}, "mean_B_O_B_angles_degrees": {"in the plane": 175.0, "across the plane": 174.5}, "electronic_permittivity_r2scan": 6.21, "share_of_exact_exchange": 0.161, "orbitals_of_the_edges_r2scan": {"valence": {"O 2p": 0.817, "Ag 4d": 0.181}, "conduction": {"Nb 4d": 1.0}}, "gap_eV": {"r²SCAN": 1.863, "HSE06": 2.756, "dielectric-dependent hybrid": 2.758, "that hybrid with spin–orbit coupling": 2.731}, "structure_before_relaxing_A": {"symbols": ["O", "O", "O", "O", "O", "O", "O", "O", "O", "O", "O", "O", "Nb", "Nb", "Nb", "Nb", "K", "Ag", "K", "Ag"], "cell": [[5.603, 0.0, 0.0], [0.0, 5.603, 0.0], [0.0, 0.0, 7.924]], "positions": [[1.260675, 1.540825, -0.198096], [4.062175, 1.260675, 0.198096], [1.540825, 4.342325, -0.198096], [4.342325, 4.062175, 0.198096], [0.280156, 0.0, 1.981], [2.521344, 2.8015, 1.981], [1.260675, 1.540825, 4.160096], [4.062175, 1.260675, 3.763904], [1.540825, 4.342325, 4.160096], [4.342325, 4.062175, 3.763904], [-0.280156, 0.0, 5.943], [3.081656, 2.8015, 5.943], [0.0, 0.0, 0.0], [2.8015, 2.8015, 0.0], [0.0, 0.0, 3.962], [2.8015, 2.8015, 3.962], [2.8015, 0.0, 1.981], [0.0, 2.8015, 1.981], [2.8015, 0.0, 5.943], [0.0, 2.8015, 5.943]]}, "structure_after_relaxing_A": {"symbols": ["O", "O", "O", "O", "O", "O", "O", "O", "O", "O", "O", "O", "Nb", "Nb", "Nb", "Nb", "K", "Ag", "K", "Ag"], "cell": [[5.603, 0.0, 0.0], [0.0, 5.603, 0.0], [0.0, 0.0, 7.964309]], "positions": [[1.358058, 1.443508, 7.86889], [4.159883, 1.35847, 0.001757], [1.443117, 4.24453, 7.962552], [4.244942, 4.159492, 0.095419], [0.054377, 0.077967, 1.991077], [2.720238, 2.749438, 1.991077], [1.358058, 1.443508, 4.077573], [4.159883, 1.35847, 3.980398], [1.443117, 4.24453, 3.983911], [4.244942, 4.159492, 3.886736], [5.548623, -0.077967, 5.973231], [2.882762, 2.853562, 5.973231], [-0.0, -0.0, -0.0], [2.8015, 2.8015, -0.0], [-0.0, -0.0, 3.982154], [2.8015, 2.8015, 3.982154], [2.805236, -0.004388, 1.991077], [0.003071, 2.797601, 1.991077], [2.797764, 0.004388, 5.973231], [-0.003071, 2.805399, 5.973231]]}}, {"material": "KTaO₃", "is_an_ordered_model_of_an_alloy": false, "strains_along_the_cell_vectors_in_the_plane_percent": [-0.71, -0.71], "principal_strains_in_the_plane_percent": [-0.71, -0.71], "strain_along_the_growth_percent": 0.26, "mean_bonds_A": {"Ta–O": 1.987}, "mean_B_O_B_angles_degrees": {"in the plane": 179.9, "across the plane": 179.9}, "electronic_permittivity_r2scan": 4.89, "share_of_exact_exchange": 0.204, "orbitals_of_the_edges_r2scan": {"valence": {"O 2p": 1.0}, "conduction": {"Ta 5d": 1.0}}, "gap_eV": {"r²SCAN": 2.646, "HSE06": 3.601, "dielectric-dependent hybrid": 3.944, "that hybrid with spin–orbit coupling": 3.797}, "structure_before_relaxing_A": {"symbols": ["O", "O", "O", "O", "O", "O", "O", "O", "O", "O", "O", "O", "Ta", "Ta", "Ta", "Ta", "K", "K", "K", "K"], "cell": [[5.603, 0.0, 0.0], [0.0, 5.603, 0.0], [0.0, 0.0, 8.014133]], "positions": [[1.260675, 1.540825, -0.200364], [4.062175, 1.260675, 0.200364], [1.540825, 4.342325, -0.200364], [4.342325, 4.062175, 0.200364], [0.280136, 0.0, 2.003533], [2.521364, 2.8015, 2.003533], [1.260675, 1.540825, 4.20743], [4.062175, 1.260675, 3.806703], [1.540825, 4.342325, 4.20743], [4.342325, 4.062175, 3.806703], [-0.280136, 0.0, 6.0106], [3.081636, 2.8015, 6.0106], [0.0, 0.0, 0.0], [2.8015, 2.8015, 0.0], [0.0, 0.0, 4.007067], [2.8015, 2.8015, 4.007067], [2.8015, 0.0, 2.003533], [0.0, 2.8015, 2.003533], [2.8015, 0.0, 6.0106], [0.0, 2.8015, 6.0106]]}, "structure_after_relaxing_A": {"symbols": ["O", "O", "O", "O", "O", "O", "O", "O", "O", "O", "O", "O", "Ta", "Ta", "Ta", "Ta", "K", "K", "K", "K"], "cell": [[5.603, 0.0, 0.0], [0.0, 5.603, 0.0], [0.0, 0.0, 8.000479]], "positions": [[1.40024, 1.401254, 7.999761], [4.20174, 1.400246, 0.000717], [1.40126, 4.202754, 7.999761], [4.20276, 4.201746, 0.000717], [0.000934, 0.000112, 2.00012], [2.800566, 2.801612, 2.00012], [1.40024, 1.401254, 4.000957], [4.20174, 1.400246, 3.999522], [1.40126, 4.202754, 4.000957], [4.20276, 4.201746, 3.999522], [5.602066, -0.000112, 6.000359], [2.802434, 2.801388, 6.000359], [0.0, -0.0, 0.0], [2.8015, 2.8015, 0.0], [0.0, -0.0, 4.000239], [2.8015, 2.8015, 4.000239], [2.801587, 0.0, 2.00012], [-8.7e-05, 2.8015, 2.00012], [2.801413, -0.0, 6.000359], [8.7e-05, 2.8015, 6.000359]]}}], "superlattice": {"thicknesses_A": {"K₀.₅Ag₀.₅NbO₃": 21.9, "KTaO₃": 26.0}, "atoms_held": [1, 3, 6, 8, 11, 14, 17, 20, 23, 26, 29, 31, 34, 36, 39, 42, 45, 48, 51, 53, 56, 59, 63, 66, 70, 73, 76, 79, 82, 85, 89, 92, 95, 98, 102, 105, 108, 111, 115, 118], "structure_before_relaxing_A": {"symbols": ["O", "O", "O", "O", "O", "O", "O", "O", "O", "O", "O", "O", "O", "O", "O", "O", "O", "O", "O", "O", "O", "O", "O", "O", "O", "O", "O", "O", "O", "O", "O", "O", "O", "Nb", "Nb", "Nb", "Nb", "Nb", "Nb", "Nb", "Nb", "Nb", "Nb", "Nb", "K", "K", "K", "Ag", "Ag", "Ag", "K", "K", "Ag", "Ag", "Ag", "O", "O", "O", "O", "O", "O", "O", "O", "O", "O", "O", "O", "O", "O", "O", "O", "O", "O", "O", "O", "O", "O", "O", "O", "O", "O", "O", "O", "O", "O", "O", "O", "O", "O", "O", "O", "O", "O", "O", "Ta", "Ta", "Ta", "Ta", "Ta", "Ta", "Ta", "Ta", "Ta", "Ta", "Ta", "Ta", "Ta", "K", "K", "K", "K", "K", "K", "K", "K", "K", "K", "K", "K", "K"], "cell": [[5.603, 0.0, 0.0], [0.0, 5.603, 0.0], [0.0, 0.0, 47.903406]], "positions": [[1.358058, 1.443508, 47.807988], [1.358058, 1.443508, 7.86889], [1.358058, 1.443508, 15.833199], [4.159883, 1.35847, 7.966066], [4.159883, 1.35847, 15.930375], [1.443117, 4.24453, 47.90165], [1.443117, 4.24453, 7.962552], [1.443117, 4.24453, 15.926861], [4.244942, 4.159492, 8.059728], [4.244942, 4.159492, 16.024037], [0.054377, 0.077967, 1.991077], [0.054377, 0.077967, 9.955386], [0.054377, 0.077967, 17.919695], [2.720238, 2.749438, 1.991077], [2.720238, 2.749438, 9.955386], [2.720238, 2.749438, 17.919695], [1.358058, 1.443508, 4.077573], [1.358058, 1.443508, 12.041882], [1.358058, 1.443508, 20.006191], [4.159883, 1.35847, 3.980398], [4.159883, 1.35847, 11.944707], [4.159883, 1.35847, 19.909016], [1.443117, 4.24453, 3.983911], [1.443117, 4.24453, 11.94822], [1.443117, 4.24453, 19.912529], [4.244942, 4.159492, 3.886736], [4.244942, 4.159492, 11.851045], [4.244942, 4.159492, 19.815354], [5.548623, 5.525033, 5.973231], [5.548623, 5.525033, 13.93754], [2.882762, 2.853562, 5.973231], [2.882762, 2.853562, 13.93754], [2.882762, 2.853562, 21.901849], [-0.0, -0.0, 0.0], [-0.0, -0.0, 7.964309], [-0.0, -0.0, 15.928618], [2.8015, 2.8015, 7.964309], [2.8015, 2.8015, 15.928618], [-0.0, -0.0, 3.982154], [-0.0, -0.0, 11.946463], [-0.0, -0.0, 19.910772], [2.8015, 2.8015, 3.982154], [2.8015, 2.8015, 11.946463], [2.8015, 2.8015, 19.910772], [2.805236, 5.598612, 1.991077], [2.805236, 5.598612, 9.955386], [2.805236, 5.598612, 17.919695], [0.003071, 2.797601, 1.991077], [0.003071, 2.797601, 9.955386], [0.003071, 2.797601, 17.919695], [2.797764, 0.004388, 5.973231], [2.797764, 0.004388, 13.93754], [5.599929, 2.805399, 5.973231], [5.599929, 2.805399, 13.93754], [5.599929, 2.805399, 21.901849], [1.40024, 1.401254, 23.901252], [1.40024, 1.401254, 31.901731], [1.40024, 1.401254, 39.90221], [4.20174, 1.400246, 23.902687], [4.20174, 1.400246, 31.903166], [4.20174, 1.400246, 39.903645], [4.20174, 1.400246, 0.000717], [1.40126, 4.202754, 23.901252], [1.40126, 4.202754, 31.901731], [1.40126, 4.202754, 39.90221], [4.20276, 4.201746, 23.902687], [4.20276, 4.201746, 31.903166], [4.20276, 4.201746, 39.903645], [4.20276, 4.201746, 0.000717], [0.000934, 0.000112, 25.90209], [0.000934, 0.000112, 33.902569], [0.000934, 0.000112, 41.903048], [2.800566, 2.801612, 25.90209], [2.800566, 2.801612, 33.902569], [2.800566, 2.801612, 41.903048], [1.40024, 1.401254, 27.902927], [1.40024, 1.401254, 35.903406], [1.40024, 1.401254, 43.903885], [4.20174, 1.400246, 27.901492], [4.20174, 1.400246, 35.901971], [4.20174, 1.400246, 43.90245], [1.40126, 4.202754, 27.902927], [1.40126, 4.202754, 35.903406], [1.40126, 4.202754, 43.903885], [4.20276, 4.201746, 27.901492], [4.20276, 4.201746, 35.901971], [4.20276, 4.201746, 43.90245], [5.602066, 5.602888, 21.90185], [5.602066, 5.602888, 29.902329], [5.602066, 5.602888, 37.902808], [5.602066, 5.602888, 45.903287], [2.802434, 2.801388, 29.902329], [2.802434, 2.801388, 37.902808], [2.802434, 2.801388, 45.903287], [-0.0, -0.0, 23.90197], [-0.0, -0.0, 31.902449], [-0.0, -0.0, 39.902928], [2.8015, 2.8015, 23.90197], [2.8015, 2.8015, 31.902449], [2.8015, 2.8015, 39.902928], [2.8015, 2.8015, 0.0], [-0.0, -0.0, 27.902209], [-0.0, -0.0, 35.902688], [-0.0, -0.0, 43.903167], [2.8015, 2.8015, 27.902209], [2.8015, 2.8015, 35.902688], [2.8015, 2.8015, 43.903167], [2.801587, -0.0, 25.90209], [2.801587, -0.0, 33.902569], [2.801587, -0.0, 41.903048], [5.602913, 2.8015, 25.90209], [5.602913, 2.8015, 33.902569], [5.602913, 2.8015, 41.903048], [2.801413, -0.0, 21.90185], [2.801413, -0.0, 29.902329], [2.801413, -0.0, 37.902808], [2.801413, -0.0, 45.903287], [8.7e-05, 2.8015, 29.902329], [8.7e-05, 2.8015, 37.902808], [8.7e-05, 2.8015, 45.903287]]}, "structure_after_relaxing_A": {"symbols": ["O", "O", "O", "O", "O", "O", "O", "O", "O", "O", "O", "O", "O", "O", "O", "O", "O", "O", "O", "O", "O", "O", "O", "O", "O", "O", "O", "O", "O", "O", "O", "O", "O", "Nb", "Nb", "Nb", "Nb", "Nb", "Nb", "Nb", "Nb", "Nb", "Nb", "Nb", "K", "K", "K", "Ag", "Ag", "Ag", "K", "K", "Ag", "Ag", "Ag", "O", "O", "O", "O", "O", "O", "O", "O", "O", "O", "O", "O", "O", "O", "O", "O", "O", "O", "O", "O", "O", "O", "O", "O", "O", "O", "O", "O", "O", "O", "O", "O", "O", "O", "O", "O", "O", "O", "O", "Ta", "Ta", "Ta", "Ta", "Ta", "Ta", "Ta", "Ta", "Ta", "Ta", "Ta", "Ta", "Ta", "K", "K", "K", "K", "K", "K", "K", "K", "K", "K", "K", "K", "K"], "cell": [[5.603, 0.0, 0.0], [0.0, 5.603, 0.0], [0.0, 0.0, 47.903406]], "positions": [[1.405894, 1.398056, 47.880456], [1.358058, 1.443508, 7.86889], [1.360845, 1.441475, 15.85068], [4.159883, 1.35847, 7.966066], [4.162802, 1.360844, 15.931155], [1.404844, 4.203052, 47.902195], [1.443117, 4.24453, 7.962552], [1.441726, 4.242757, 15.928181], [4.244942, 4.159492, 8.059728], [4.242096, 4.163247, 16.01041], [0.025741, 0.033941, 1.992487], [0.054377, 0.077967, 9.955386], [0.036541, 0.053289, 17.922388], [2.767702, 2.77765, 1.98981], [2.720238, 2.749438, 9.955386], [2.747446, 2.767542, 17.922377], [1.376743, 1.425851, 4.042904], [1.358058, 1.443508, 12.041882], [1.383217, 1.41992, 19.962279], [4.177998, 1.372532, 3.982003], [4.159883, 1.35847, 11.944707], [4.183701, 1.384176, 19.912992], [1.429845, 4.226899, 3.983835], [1.443117, 4.24453, 11.94822], [1.419736, 4.223285, 19.91583], [4.229965, 4.175196, 3.921935], [4.244942, 4.159492, 11.851045], [4.220819, 4.185244, 19.86666], [5.5592, 5.536625, 5.97412], [5.548623, 5.525033, 13.93754], [2.870469, 2.844299, 5.973178], [2.882762, 2.853562, 13.93754], [2.83, 2.819868, 21.907543], [0.004728, -0.00182, 0.001342], [0.0, 0.0, 7.964309], [-0.001188, -0.001497, 15.930125], [2.8015, 2.8015, 7.964309], [2.803459, 2.803204, 15.930069], [0.000309, -0.003335, 3.982293], [0.0, 0.0, 11.946463], [0.000934, 0.001384, 19.91607], [2.805657, 2.801936, 3.981829], [2.8015, 2.8015, 11.946463], [2.799327, 2.800085, 19.916102], [2.804567, 5.600155, 1.992861], [2.805236, 5.598612, 9.955386], [2.803496, 5.601666, 17.924166], [0.004352, 2.795866, 2.008779], [0.003071, 2.797601, 9.955386], [0.002669, 2.798052, 17.916653], [2.799507, 0.00251, 5.971521], [2.797764, 0.004388, 13.93754], [5.601758, 2.80315, 5.978686], [5.599929, 2.805399, 13.93754], [5.60041, 2.802236, 21.884084], [1.397851, 1.40351, 23.879626], [1.40024, 1.401254, 31.901731], [1.400921, 1.400803, 39.901442], [4.199899, 1.399203, 23.900474], [4.20174, 1.400246, 31.903166], [4.202339, 1.400702, 39.903021], [4.203038, 1.400441, 3.4e-05], [1.401597, 4.203894, 23.897818], [1.40126, 4.202754, 31.901731], [1.401017, 4.20225, 39.902265], [4.199513, 4.20492, 23.917083], [4.20276, 4.201746, 31.903166], [4.202466, 4.202143, 39.903834], [4.206359, 4.198465, 0.023644], [0.006646, 0.004759, 25.899095], [0.000934, 0.000112, 33.902569], [0.002134, 0.001314, 41.901729], [2.795586, 2.796035, 25.898932], [2.800566, 2.801612, 33.902569], [2.800183, 2.800047, 41.902878], [1.400624, 1.40072, 27.90386], [1.40024, 1.401254, 35.903406], [1.40151, 1.400632, 43.908198], [4.2022, 1.400586, 27.899282], [4.20174, 1.400246, 35.901971], [4.202714, 1.40042, 43.902825], [1.400725, 4.20206, 27.900494], [1.40126, 4.202754, 35.903406], [1.401658, 4.201986, 43.903367], [4.202191, 4.202105, 27.895802], [4.20276, 4.201746, 35.901971], [4.203178, 4.201587, 43.898029], [5.583713, 5.578201, 21.90751], [5.601567, 5.602158, 29.901148], [5.602066, 5.602888, 37.902808], [5.596485, 5.596464, 45.900576], [2.803029, 2.80218, 29.901141], [2.802434, 2.801388, 37.902808], [2.809261, 2.808397, 45.90413], [-0.00329, -0.001498, 23.897271], [0.0, 0.0, 31.902449], [0.000237, 8.6e-05, 39.902659], [2.801275, 2.802916, 23.897336], [2.8015, 2.8015, 31.902449], [2.801629, 2.801383, 39.903146], [2.802406, 2.796294, 0.001715], [0.000257, 0.000124, 27.900188], [0.0, 0.0, 35.902688], [0.000329, -0.000725, 43.901897], [2.80107, 2.801013, 27.900284], [2.8015, 2.8015, 35.902688], [2.80268, 2.801554, 43.90326], [2.800465, 0.000302, 25.899427], [2.801587, 0.0, 33.902569], [2.801873, -8.5e-05, 41.90297], [5.602591, 2.801212, 25.893377], [5.602913, 2.8015, 33.902569], [5.603536, 2.801286, 41.903205], [2.800515, 0.000797, 21.901107], [2.801555, -0.000161, 29.90129], [2.801413, 0.0, 37.902808], [2.803509, -0.001567, 45.906321], [-8.2e-05, 2.8015, 29.901107], [8.7e-05, 2.8015, 37.902808], [0.001352, 2.800683, 45.912694]]}}, "run_times": ["r²SCAN relaxation of a strained layer in the DFT code, 4 runs (20 atoms): 35 to 80 s each on 16 vCPUs (AMD EPYC, Intel Xeon).", "r²SCAN bands and permittivity of a strained layer in the DFT code, 2 runs (20 atoms): 101 to 112 s each on 16 vCPUs (Intel Xeon).", "r²SCAN, HSE06, dielectric-dependent hybrid and spin–orbit levels of a strained layer in the DFT code, 2 runs (20 atoms): 123 to 316 s each on 16 vCPUs (AMD EPYC, Intel Xeon).", "r²SCAN relaxation of the superlattice (120 atoms): 175 s on 16 vCPUs (Intel Xeon)."]}